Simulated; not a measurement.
{"material": "amorphous La₀.₉Si₀.₁O₁.₅₅ on Si₃Ge", "family": "amorphous insulators on silicon, germanium and other cubic channels", "design": {"channel": "Si3Ge", "host": "La", "guest": "Si", "share": 0.1, "nitrogen": 0}, "what": "one periodic stack of amorphous La₀.₉Si₀.₁O₁.₅₅ and Si₃Ge(001), with two interfaces", "formula": "La36Ge24O78Si68", "method": "A stack is periodic, with two abrupt interfaces on Si₃Ge(001), and has no native oxide, interlayer, hydrogen or fixed charge. The insulator has just enough extra anions to take the electrons of the faces' cut bonds. The channel is an unstrained, ordered cell of eight atoms, and not a random alloy. The insulator was melted and quenched between the faces by the learned potential PET-MAD, with every mass set to 25 u, under restraints that keep the channel whole, its back bonds free of anions, the anions apart and the film unpolarised. Then r²SCAN relaxed it for up to about eight steps at one k-point, with the channel's inner planes held, and lined up the two sides by the potentials at their atoms. The insulator's edges are medians over 6 cells of the glass alone, which PET-MAD quenched and r²SCAN relaxed. They are from PBE0 with 1/ε∞ of exact exchange, in one snapshot of PET-MAD's zero-point and 300 K vibrations. The channel's edges are HSE06's at r²SCAN's lattice, with the valence edge raised as spin–orbit coupling raises r²SCAN's. The code is our DFT code, but for the channel's lattice and spin–orbit shift and the glass's ε∞, which are VASP's.", "check_against_measurements": {"summary": "This method failed its check, against internal photoemission from one group on 12 channels and photoemission from seven groups on silicon. Between channels, a change in the insulator's conduction edge over the channel's valence edge was 0.68 eV off (root mean square), where 0.5 was allowed and predicting no change gives 0.70. A change of insulator was 0.69 eV off for electrons, against 0.64, and 0.87 for holes, against 0.92. Without silica, both were about twice as far off as predicting no change. Against internal photoemission, the conduction edges of insulators other than silica lay 0.5 eV too low on silicon, on average, and 0.5 eV too high on germanium. Barriers for holes were 0.7 eV too high on average, and Al₂O₃'s and HfO₂'s on silicon 0.9 to 2.3 eV too high. Nine of the alloy channels weren't compared, SiGe among them. The channel's gap, which the barrier for electrons subtracts, is unchecked, as are the density, the permittivity and the bonds.", "properties": {}}, "caveats": ["The potential feels no long-range field, and it sets where the ions near the interface end up, and so the interface's dipole. Melting eight pairs again in r²SCAN moved their mean barriers by up to 0.7 eV, and the standard errors leave that out.", "A stack has a gap if r²SCAN gives it over 0.3 eV at its one k-point. The others are averaged in, and the mean is unsound if they are the majority.", "By our own rule, a cell is partly crystallised if its cations' strongest Bragg peak is over half a perfect crystal's. Glassy ones have 0.15 to 0.4 of it, and some lie between.", "The hybrid's gaps of these glasses can miss those of real films by about 2 eV either way. Silica's is 9.9 eV against a measured 8.9 (Afanas'ev and Stesmans, 2000)."], "against_photoemission": "This very pair wasn't compared. In the check's AlLaO₃ on Si, the insulator's conduction edge over the channel's valence edge is within 0.1 eV of one group's measured value, and the barrier for holes is 0.36 eV above what follows from that group's gap of the insulator. In the check's LaLuO₃ on Si, the insulator's conduction edge over the channel's valence edge is 0.12 eV below one group's measured value, and the barrier for holes is 0.21 eV above what follows from that group's gap of the insulator. In the check's LaScO₃ on Si, the insulator's conduction edge over the channel's valence edge is 0.18 eV below one group's measured value, and the barrier for holes is within 0.1 eV of what follows from that group's gap of the insulator. This design may miss by another amount.", "this_stack": {"electron_barrier_ev": 2.464, "hole_barrier_ev": 2.062, "r2scan_gap_at_one_k_point_ev": 0.939}, "mean_of_all_stacks": {"electron_barrier_ev": 2.328, "hole_barrier_ev": 2.198, "percent_with_a_gap": 80.0}, "partly_crystallised": false, "strongest_bragg_peak_of_the_cations": 0.357, "mean_atom_of_the_channel_faces": {"bonds_to_insulator_anions": 2.0, "bonds_to_insulator_cations": 0.0, "bonds_along_the_face": 0.0, "share_with_under_four_bonds": 0.0}, "largest_force_left_ev_angstrom": 0.074, "quench_ps": 13.8, "structure_from_learned_potential": {"lattice_angstrom": [[10.99, 0.0, 0.0], [0.0, 10.99, 0.0], [0.0, 0.0, 31.923]], "sites_fractional": [["Si", 0.977, 0.9792, 0.435], ["Si", 0.2676, 0.2649, 0.4256], ["Si", 0.0194, 0.5168, 0.4314], ["Si", 0.2249, 0.72, 0.4318], ["Si", 0.5134, 0.0207, 0.4342], ["Si", 0.7245, 0.2205, 0.4362], ["Si", 0.4735, 0.4828, 0.4251], ["Si", 0.777, 0.7656, 0.4332], ["Ge", 0.1174, 0.3711, 0.387], ["Si", 0.3802, 0.1226, 0.3873], ["Ge", 0.1196, 0.8709, 0.3912], ["Si", 0.3697, 0.6284, 0.3859], ["Ge", 0.6271, 0.3683, 0.3904], ["Si", 0.8707, 0.1218, 0.3916], ["Ge", 0.6235, 0.8723, 0.3922], ["Si", 0.8807, 0.6276, 0.389], ["Si", 0.9928, 0.244, 0.3453], ["Ge", 0.2488, 0.9976, 0.3458], ["Si", 0.9994, 0.7499, 0.3443], ["Ge", 0.2472, 0.4986, 0.343], ["Si", 0.5008, 0.2491, 0.3441], ["Ge", 0.7491, 0.9984, 0.3454], ["Si", 0.5001, 0.7512, 0.3452], ["Ge", 0.7517, 0.5005, 0.3461], ["Si", 0.1236, 0.1264, 0.3012], ["Si", 0.3764, 0.3736, 0.3012], ["Si", 0.1236, 0.6264, 0.3012], ["Si", 0.3764, 0.8736, 0.3012], ["Si", 0.6236, 0.1264, 0.3012], ["Si", 0.8764, 0.3736, 0.3012], ["Si", 0.6236, 0.6264, 0.3012], ["Si", 0.8764, 0.8736, 0.3012], ["Si", 0.9986, 0.0014, 0.2591], ["Si", 0.2514, 0.2486, 0.2591], ["Si", 0.9986, 0.5014, 0.2591], ["Si", 0.2514, 0.7486, 0.2591], ["Si", 0.4986, 0.0014, 0.2591], ["Si", 0.7514, 0.2486, 0.2591], ["Si", 0.4986, 0.5014, 0.2591], ["Si", 0.7514, 0.7486, 0.2591], ["Ge", 0.1236, 0.3736, 0.2161], ["Si", 0.3764, 0.1264, 0.2161], ["Ge", 0.1236, 0.8736, 0.2161], ["Si", 0.3764, 0.6264, 0.2161], ["Ge", 0.6236, 0.3736, 0.2161], ["Si", 0.8764, 0.1264, 0.2161], ["Ge", 0.6236, 0.8736, 0.2161], ["Si", 0.8764, 0.6264, 0.2161], ["Si", 0.9986, 0.2486, 0.1721], ["Ge", 0.2514, 0.0014, 0.1721], ["Si", 0.9986, 0.7486, 0.1721], ["Ge", 0.2514, 0.5014, 0.1721], ["Si", 0.4986, 0.2486, 0.1721], ["Ge", 0.7514, 0.0014, 0.1721], ["Si", 0.4986, 0.7486, 0.1721], ["Ge", 0.7514, 0.5014, 0.1721], ["Si", 0.1236, 0.1264, 0.1291], ["Si", 0.3764, 0.3736, 0.1291], ["Si", 0.1236, 0.6264, 0.1291], ["Si", 0.3764, 0.8736, 0.1291], ["Si", 0.6236, 0.1264, 0.1291], ["Si", 0.8764, 0.3736, 0.1291], ["Si", 0.6236, 0.6264, 0.1291], ["Si", 0.8764, 0.8736, 0.1291], ["Si", 0.0024, 0.9998, 0.0874], ["Si", 0.2542, 0.2484, 0.0889], ["Si", 0.0007, 0.5004, 0.087], ["Si", 0.257, 0.7449, 0.0863], ["Si", 0.5008, 0.0004, 0.0865], ["Si", 0.7499, 0.2513, 0.0862], ["Si", 0.5028, 0.4986, 0.0871], ["Si", 0.7511, 0.7494, 0.0878], ["Ge", 0.1355, 0.3774, 0.0463], ["Si", 0.3832, 0.1347, 0.0456], ["Ge", 0.1325, 0.8732, 0.0448], ["Si", 0.3896, 0.6263, 0.0433], ["Ge", 0.6241, 0.3754, 0.0414], ["Si", 0.8833, 0.132, 0.0456], ["Ge", 0.6212, 0.8679, 0.0435], ["Si", 0.8806, 0.6305, 0.0458], ["Si", 0.0296, 0.2383, 0.0056], ["Ge", 0.2473, 0.0212, 0.0027], ["Si", 0.9922, 0.7641, 0.0038], ["Ge", 0.2818, 0.483, 0.0005], ["Si", 0.4838, 0.2638, 0.9981], ["Ge", 0.7737, 0.9827, 0.0051], ["Si", 0.5199, 0.7297, 0.9966], ["Ge", 0.7391, 0.529, 0.0006], ["O", 0.4067, 0.0147, 0.7962], ["O", 0.7077, 0.2766, 0.7727], ["O", 0.9315, 0.6242, 0.747], ["La", 0.6865, 0.2976, 0.6691], ["La", 0.5054, 0.4076, 0.7628], ["La", 0.0684, 0.1505, 0.7101], ["O", 0.6381, 0.6384, 0.639], ["O", 0.1229, 0.7776, 0.7918], ["La", 0.5286, 0.9826, 0.9231], ["O", 0.1813, 0.2797, 0.6544], ["O", 0.6976, 0.3596, 0.8844], ["O", 0.8813, 0.3342, 0.5513], ["La", 0.9849, 0.2667, 0.612], ["La", 0.357, 0.4496, 0.8913], ["O", 0.3426, 0.8834, 0.8623], ["O", 0.332, 0.4613, 0.8155], ["O", 0.6158, 0.1223, 0.4497], ["La", 0.8773, 0.4085, 0.7382], ["O", 0.5316, 0.2983, 0.6203], ["O", 0.0451, 0.7168, 0.9597], ["O", 0.9869, 0.3078, 0.9639], ["O", 0.6789, 0.8692, 0.8764], ["O", 0.9896, 0.4307, 0.8375], ["O", 0.8814, 0.7881, 0.6738], ["La", 0.8986, 0.8247, 0.5337], ["O", 0.7637, 0.8969, 0.5838], ["O", 0.1005, 0.838, 0.5504], ["La", 0.236, 0.7832, 0.9188], ["La", 0.5143, 0.5111, 0.6003], ["La", 0.763, 0.0753, 0.754], ["O", 0.8705, 0.4204, 0.66], ["O", 0.0283, 0.0279, 0.4797], ["O", 0.9562, 0.9661, 0.7403], ["Si", 0.7433, 0.9103, 0.8322], ["O", 0.7325, 0.7099, 0.478], ["O", 0.4714, 0.607, 0.8745], ["La", 0.4977, 0.7409, 0.4926], ["La", 0.8311, 0.9819, 0.6478], ["La", 0.1178, 0.1383, 0.9103], ["O", 0.9939, 0.184, 0.7928], ["O", 0.5525, 0.188, 0.9623], ["O", 0.1812, 0.6251, 0.8728], ["La", 0.2033, 0.471, 0.6877], ["Si", 0.5185, 0.0073, 0.6799], ["La", 0.7139, 0.6827, 0.7535], ["O", 0.8795, 0.6335, 0.5587], ["O", 0.7757, 0.1837, 0.6155], ["O", 0.2087, 0.0388, 0.7512], ["O", 0.2277, 0.2308, 0.4732], ["O", 0.3752, 0.841, 0.5525], ["O", 0.2546, 0.6626, 0.7252], ["O", 0.4648, 0.0301, 0.6331], ["O", 0.8924, 0.6463, 0.892], ["La", 0.3293, 0.6785, 0.8101], ["Si", 0.3535, 0.0237, 0.8442], ["O", 0.6022, 0.3953, 0.5421], ["O", 0.8822, 0.85, 0.8349], ["La", 0.337, 0.1992, 0.6117], ["O", 0.3504, 0.2345, 0.7655], ["O", 0.1316, 0.2099, 0.5597], ["O", 0.3172, 0.4783, 0.5684], ["O", 0.1272, 0.6132, 0.4454], ["Si", 0.3463, 0.0894, 0.7569], ["La", 0.036, 0.4952, 0.9153], ["O", 0.7778, 0.2657, 0.4804], ["La", 0.2118, 0.674, 0.5847], ["La", 0.7775, 0.4942, 0.5141], ["La", 0.8893, 0.852, 0.912], ["La", 0.3805, 0.3604, 0.5139], ["O", 0.683, 0.4869, 0.7237], ["O", 0.4212, 0.0561, 0.7143], ["O", 0.9132, 0.1769, 0.8963], ["O", 0.5034, 0.5284, 0.4724], ["O", 0.5716, 0.6692, 0.5517], ["La", 0.0142, 0.2489, 0.5011], ["La", 0.8339, 0.2706, 0.8354], ["O", 0.6842, 0.8731, 0.7878], ["O", 0.1226, 0.1294, 0.9896], ["O", 0.444, 0.0992, 0.8744], ["O", 0.4307, 0.1864, 0.5472], ["La", 0.544, 0.8221, 0.6015], ["O", 0.0939, 0.3707, 0.7383], ["O", 0.0964, 0.621, 0.6439], ["O", 0.4515, 0.798, 0.959], ["O", 0.4548, 0.9594, 0.4751], ["O", 0.2211, 0.0949, 0.8428], ["O", 0.0762, 0.923, 0.8963], ["O", 0.3807, 0.6816, 0.6263], ["O", 0.5009, 0.6294, 0.7683], ["La", 0.446, 0.672, 0.6969], ["O", 0.4175, 0.4565, 0.6983], ["O", 0.2908, 0.9969, 0.9502], ["O", 0.8759, 0.8724, 0.4502], ["O", 0.3887, 0.3662, 0.9788], ["O", 0.7968, 0.4751, 0.953], ["La", 0.9776, 0.6413, 0.8219], ["O", 0.2376, 0.5408, 0.9513], ["La", 0.8568, 0.6198, 0.6335], ["La", 0.2485, 0.9578, 0.5153], ["La", 0.1666, 0.3156, 0.8081], ["O", 0.8637, 0.2057, 0.7064], ["O", 0.7392, 0.0159, 0.952], ["La", 0.0604, 0.7695, 0.7165], ["O", 0.627, 0.6381, 0.9789], ["O", 0.0108, 0.0704, 0.6446], ["O", 0.889, 0.8679, 0.9911], ["O", 0.369, 0.3757, 0.4355], ["O", 0.6449, 0.0819, 0.6889], ["O", 0.7588, 0.5873, 0.8145], ["O", 0.7656, 0.0568, 0.8299], ["La", 0.684, 0.5755, 0.8814], ["La", 0.7691, 0.2558, 0.9412], ["O", 0.9655, 0.4568, 0.4735], ["La", 0.6548, 0.2056, 0.5568], ["La", 0.0553, 0.9744, 0.8076], ["O", 0.1774, 0.3348, 0.8886], ["O", 0.2797, 0.7706, 0.4753], ["O", 0.551, 0.8638, 0.683]]}, "structure_after_r2scan": {"lattice_angstrom": [[10.99, 0.0, 0.0], [0.0, 10.99, 0.0], [0.0, 0.0, 31.923]], "sites_fractional": [["Si", 0.9755, 0.9806, 0.4329], ["Si", 0.2636, 0.267, 0.4236], ["Si", 0.0148, 0.5202, 0.4302], ["Si", 0.2237, 0.7214, 0.4294], ["Si", 0.5139, 0.0218, 0.4321], ["Si", 0.7265, 0.2216, 0.433], ["Si", 0.4735, 0.4805, 0.4237], ["Si", 0.7734, 0.7681, 0.4316], ["Ge", 0.1129, 0.3731, 0.3862], ["Si", 0.378, 0.124, 0.3864], ["Ge", 0.1182, 0.8719, 0.3898], ["Si", 0.3702, 0.628, 0.385], ["Ge", 0.6257, 0.3683, 0.3886], ["Si", 0.8704, 0.1215, 0.3894], ["Ge", 0.6214, 0.8731, 0.3906], ["Si", 0.8778, 0.63, 0.3878], ["Si", 0.9926, 0.2439, 0.3442], ["Ge", 0.2487, 0.9977, 0.345], ["Si", 0.9988, 0.75, 0.3434], ["Ge", 0.2467, 0.4981, 0.3427], ["Si", 0.4997, 0.2486, 0.3432], ["Ge", 0.7486, 0.9976, 0.3443], ["Si", 0.4995, 0.7504, 0.3444], ["Ge", 0.7514, 0.5007, 0.3452], ["Si", 0.1236, 0.1264, 0.3012], ["Si", 0.3764, 0.3736, 0.3012], ["Si", 0.1236, 0.6264, 0.3012], ["Si", 0.3764, 0.8736, 0.3012], ["Si", 0.6236, 0.1264, 0.3012], ["Si", 0.8764, 0.3736, 0.3012], ["Si", 0.6236, 0.6264, 0.3012], ["Si", 0.8764, 0.8736, 0.3012], ["Si", 0.9986, 0.0014, 0.2591], ["Si", 0.2514, 0.2486, 0.2591], ["Si", 0.9986, 0.5014, 0.2591], ["Si", 0.2514, 0.7486, 0.2591], ["Si", 0.4986, 0.0014, 0.2591], ["Si", 0.7514, 0.2486, 0.2591], ["Si", 0.4986, 0.5014, 0.2591], ["Si", 0.7514, 0.7486, 0.2591], ["Ge", 0.1236, 0.3736, 0.2161], ["Si", 0.3764, 0.1264, 0.2161], ["Ge", 0.1236, 0.8736, 0.2161], ["Si", 0.3764, 0.6264, 0.2161], ["Ge", 0.6236, 0.3736, 0.2161], ["Si", 0.8764, 0.1264, 0.2161], ["Ge", 0.6236, 0.8736, 0.2161], ["Si", 0.8764, 0.6264, 0.2161], ["Si", 0.9986, 0.2486, 0.1721], ["Ge", 0.2514, 0.0014, 0.1721], ["Si", 0.9986, 0.7486, 0.1721], ["Ge", 0.2514, 0.5014, 0.1721], ["Si", 0.4986, 0.2486, 0.1721], ["Ge", 0.7514, 0.0014, 0.1721], ["Si", 0.4986, 0.7486, 0.1721], ["Ge", 0.7514, 0.5014, 0.1721], ["Si", 0.1236, 0.1264, 0.1291], ["Si", 0.3764, 0.3736, 0.1291], ["Si", 0.1236, 0.6264, 0.1291], ["Si", 0.3764, 0.8736, 0.1291], ["Si", 0.6236, 0.1264, 0.1291], ["Si", 0.8764, 0.3736, 0.1291], ["Si", 0.6236, 0.6264, 0.1291], ["Si", 0.8764, 0.8736, 0.1291], ["Si", 0.002, 0.9996, 0.0872], ["Si", 0.252, 0.2495, 0.0886], ["Si", 0.9992, 0.5013, 0.0872], ["Si", 0.2548, 0.7466, 0.086], ["Si", 0.4987, 0.0013, 0.0863], ["Si", 0.7485, 0.2523, 0.0861], ["Si", 0.5008, 0.4996, 0.0871], ["Si", 0.7486, 0.7519, 0.088], ["Ge", 0.1303, 0.3769, 0.0459], ["Si", 0.3786, 0.1334, 0.0448], ["Ge", 0.1303, 0.8735, 0.0435], ["Si", 0.3854, 0.6264, 0.0431], ["Ge", 0.6198, 0.3748, 0.0411], ["Si", 0.8802, 0.131, 0.0457], ["Ge", 0.6168, 0.8684, 0.043], ["Si", 0.8777, 0.6323, 0.0464], ["Si", 0.0255, 0.2362, 0.0051], ["Ge", 0.2423, 0.0217, 0.0008], ["Si", 0.985, 0.7677, 0.0036], ["Ge", 0.2762, 0.4831, 0.0008], ["Si", 0.4759, 0.2657, 0.9976], ["Ge", 0.7674, 0.9846, 0.0051], ["Si", 0.5155, 0.7294, 0.9958], ["Ge", 0.7344, 0.5314, 0.0022], ["O", 0.386, 0.0143, 0.7907], ["O", 0.6778, 0.2734, 0.7737], ["O", 0.8987, 0.6281, 0.7453], ["La", 0.6634, 0.2982, 0.6707], ["La", 0.4791, 0.4042, 0.7606], ["La", 0.043, 0.1477, 0.7098], ["O", 0.619, 0.6266, 0.6376], ["O", 0.093, 0.7708, 0.791], ["La", 0.5171, 0.9861, 0.9235], ["O", 0.1553, 0.2786, 0.652], ["O", 0.6858, 0.3684, 0.8874], ["O", 0.8879, 0.3508, 0.5505], ["La", 0.9591, 0.268, 0.6125], ["La", 0.3215, 0.4551, 0.8876], ["O", 0.3075, 0.8772, 0.8534], ["O", 0.3017, 0.4585, 0.8119], ["O", 0.6182, 0.123, 0.446], ["La", 0.8568, 0.409, 0.7411], ["O", 0.497, 0.2825, 0.6206], ["O", 0.0337, 0.7189, 0.9589], ["O", 0.9781, 0.3017, 0.9632], ["O", 0.6576, 0.8613, 0.878], ["O", 0.9501, 0.4246, 0.8152], ["O", 0.8758, 0.7886, 0.6655], ["La", 0.8839, 0.8253, 0.5335], ["O", 0.7358, 0.9123, 0.58], ["O", 0.0932, 0.8364, 0.5466], ["La", 0.2223, 0.7855, 0.9147], ["La", 0.492, 0.4983, 0.5998], ["La", 0.7391, 0.0714, 0.7551], ["O", 0.8452, 0.4143, 0.6583], ["O", 0.0275, 0.0331, 0.4766], ["O", 0.9264, 0.9586, 0.7387], ["Si", 0.7169, 0.9087, 0.8335], ["O", 0.7267, 0.7135, 0.4759], ["O", 0.4418, 0.6083, 0.8737], ["La", 0.4924, 0.7367, 0.4933], ["La", 0.8103, 0.9823, 0.6482], ["La", 0.0951, 0.1448, 0.9082], ["O", 0.9658, 0.1697, 0.7925], ["O", 0.5412, 0.1912, 0.9607], ["O", 0.1541, 0.6216, 0.8738], ["La", 0.1805, 0.468, 0.685], ["Si", 0.4992, 0.0008, 0.6771], ["La", 0.6829, 0.6815, 0.7539], ["O", 0.8608, 0.6386, 0.557], ["O", 0.7515, 0.1832, 0.6165], ["O", 0.1813, 0.0222, 0.7484], ["O", 0.2213, 0.2308, 0.4705], ["O", 0.378, 0.8367, 0.5495], ["O", 0.2289, 0.6641, 0.7232], ["O", 0.4635, 0.0207, 0.6278], ["O", 0.8716, 0.646, 0.893], ["La", 0.2979, 0.6778, 0.8044], ["Si", 0.3342, 0.0189, 0.8393], ["O", 0.5823, 0.364, 0.5417], ["O", 0.8585, 0.8539, 0.8352], ["La", 0.2939, 0.177, 0.6116], ["O", 0.3164, 0.2262, 0.7567], ["O", 0.1161, 0.1978, 0.5611], ["O", 0.3075, 0.4831, 0.5584], ["O", 0.1265, 0.6138, 0.442], ["Si", 0.3176, 0.0801, 0.7509], ["La", 0.0137, 0.5079, 0.9234], ["O", 0.7867, 0.2719, 0.4751], ["La", 0.1955, 0.6659, 0.5795], ["La", 0.7594, 0.482, 0.5151], ["La", 0.8723, 0.8544, 0.9116], ["La", 0.3806, 0.3488, 0.5123], ["O", 0.6556, 0.4827, 0.7248], ["O", 0.3833, 0.0412, 0.7063], ["O", 0.8926, 0.1759, 0.8958], ["O", 0.5101, 0.5232, 0.4704], ["O", 0.5668, 0.6495, 0.5501], ["La", 0.0101, 0.2534, 0.5017], ["La", 0.8023, 0.2671, 0.8352], ["O", 0.6578, 0.8707, 0.789], ["O", 0.1195, 0.1303, 0.9876], ["O", 0.4322, 0.0809, 0.8701], ["O", 0.3886, 0.1592, 0.5466], ["La", 0.5397, 0.8072, 0.6006], ["O", 0.0679, 0.3619, 0.7342], ["O", 0.0775, 0.5971, 0.6359], ["O", 0.4479, 0.7959, 0.9576], ["O", 0.4553, 0.9617, 0.4731], ["O", 0.2065, 0.0992, 0.8402], ["O", 0.0582, 0.9267, 0.8946], ["O", 0.3606, 0.6696, 0.6234], ["O", 0.4716, 0.6275, 0.7658], ["La", 0.4215, 0.6693, 0.6941], ["O", 0.3965, 0.4558, 0.6952], ["O", 0.2844, 0.9932, 0.9485], ["O", 0.8732, 0.8747, 0.4473], ["O", 0.3799, 0.3672, 0.9783], ["O", 0.8006, 0.4756, 0.9564], ["La", 0.9476, 0.637, 0.8217], ["O", 0.2217, 0.5401, 0.9528], ["La", 0.8453, 0.6107, 0.631], ["La", 0.2479, 0.9626, 0.5154], ["La", 0.137, 0.312, 0.8039], ["O", 0.8377, 0.2007, 0.7064], ["O", 0.7289, 0.0172, 0.9523], ["La", 0.033, 0.7748, 0.7168], ["O", 0.6229, 0.6372, 0.978], ["O", 0.9913, 0.0669, 0.6442], ["O", 0.8827, 0.871, 0.9907], ["O", 0.3667, 0.3757, 0.4334], ["O", 0.6172, 0.0813, 0.6908], ["O", 0.7265, 0.5945, 0.8167], ["O", 0.7307, 0.056, 0.832], ["La", 0.6558, 0.5848, 0.8829], ["La", 0.7575, 0.2595, 0.9425], ["O", 0.9585, 0.4643, 0.4722], ["La", 0.5996, 0.1659, 0.5681], ["La", 0.0368, 0.9705, 0.8087], ["O", 0.1369, 0.3432, 0.8852], ["O", 0.2789, 0.7741, 0.4721], ["O", 0.5367, 0.8582, 0.6817]]}, "definitions": "The barrier for holes is the channel's valence edge less the insulator's, and that for electrons is the insulator's conduction edge less the channel's. By our own rule, the glass's valence edge passes over one filled level for every 20 anions, which in oxides usually puts it 0.2 to 0.7 eV under the highest, and with nitrogen can put it further. Its conduction edge passes over up to as many empty levels that are spread over fewer than ten atoms.", "run_times": ["r²SCAN and HSE06 on the channel's crystal in our DFT code (8 atoms): 120 s on 16 vCPUs (Intel Xeon).", "melt, quench and vibrations of the glass with PET-MAD, 6 runs (97 atoms): 786 to 857 s each on 4 vCPUs (Intel Xeon).", "r²SCAN relaxation of the glass in our DFT code, 6 runs (97 atoms): 129 to 767 s each on 16 vCPUs (AMD EPYC, Intel Xeon).", "levels of the glass in our DFT code, once with HSE06 and twice with dielectric-dependent PBE0, 6 runs (97 atoms): 252 to 488 s each on 16 vCPUs (AMD EPYC, Intel Xeon).", "melt and quench of the insulator on the channel with PET-MAD, 10 runs (206 atoms): 601 to 1,225 s each on 16 vCPUs (AMD EPYC, Intel Xeon).", "r²SCAN relaxation of the stack in our DFT code, 10 runs (206 atoms): 216 to 392 s each on 16 vCPUs (AMD EPYC, Intel Xeon)."]}